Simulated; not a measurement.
{"step": "Ir(CH3C(O)CC(CH3)O)(acac)2* → Ir(acac)2* + CH3C(O)CC(CH3)O*", "abbreviations": {"acac": "acetylacetonate, C5H7O2"}, "face": "Ir(211)", "about": "Part of a network of reactions for the thermal atomic layer deposition of Ir on itself. The slab was cut from the crystal at rev-vdW-DF2's lattice (a = 3.859 Å), and is 8.5 Å thick, with its lowest 50% of atoms held. It has (111) terraces three atoms wide, between (100) steps. In rev-vdW-DF2's tests of this slab with Cl, CO and an adatom, a finer k-mesh than the energies' moved an energy of adsorption by up to 0.008 eV (0.4%), a wider cell (where the site was the same) by 0.009 eV (0.5%), and more held layers by 0.02 eV (1.2%), where the percentages are of those energies' mean size.", "method": "Plane-wave PAW DFT in our DFT code. rev-vdW-DF2 made the structures and vibrations, from starts that learned potentials proposed, and r²SCAN+rVV10, optB88-vdW and RPBE are single points on those structures. optB88-vdW is close kin to rev-vdW-DF2, so their agreement shows little, and RPBE has no dispersion, so it binds large fragments too weakly. A star marks what is adsorbed. Each fragment is alone in its cell on a clean face, where a film that grows is crowded and rough. Energies are electronic, with no zero-point energy unless they say so. The slab is Ir120, with its lowest 60 atoms held, in a cell of 1.82 nm² by 27.5 Å, with a dipole correction. Its k-mesh is 2×2 shifted for structures and 2×2 shifted for energies, which are extrapolated from a Gaussian smearing of 0.2 eV. Each energy had a search for lower electronic states. rev-vdW-DF2's also tested for a magnet, and the other methods have spin only where it found one. Wavenumbers are with the slab held still, so by the reduced mass the stretch of a bond to one of its atoms is too low, by up to about half where that atom is much the lighter. Reactants and products are each at their lowest found, and apart, from runs that aren't among those timed here. Atoms count as bonded within 1.22 times the sum of their covalent radii plus 0.1 Å, and hollows of different stacking aren't told apart.", "search": "The learned potential PET-MAD began 32 scans, and refined the lowest, which it also tried at 24 other places. Another learned potential climbed from 32 copies of the lowest tops. DFT tried 4 of the lowest paths, and a lower one may exist. Moves between sites and conformers are taken to be faster than the step. One calculator jumped between all these structures, which is the likely cause of any warning on its trajectory's energy.", "known_errors": ["Against 15 barriers of small molecules on Ru, Rh, Ir and NiAl, derived from measurements (three are those of functionals that match molecular beams, one of them RPBE), the mean absolute error was 0.41 eV (46% of the mean size) in rev-vdW-DF2, 0.50 (55%) in r²SCAN+rVV10, 0.35 (39%) in optB88-vdW and 0.16 (18%) in RPBE. On average rev-vdW-DF2 put the 7 from the gas 0.56 eV (77%) too low, the 5 splittings on the surface 0.29 eV (31%) too low and the 3 recombinations 0.28 eV (22%) too high. In rev-vdW-DF2, 29 differences between them of over 0.2 eV (0.87 on average) were 58% off, and 86% had the right sign. So rev-vdW-DF2 missed our pass mark (0.2 eV and 25%, with differences under 50% off and 85% right in sign). RPBE met it. Trends between faces are barely tested. No measured case had a halogen, a precursor or a large ligand, or was on Mo or a silicide.", "In all 26 whole reactions that were checked against tabulated enthalpies (of metal halides, carbonyls and RuO₄), all four methods put the way from the gaseous precursor to the film too far uphill, by a mean 1.6 to 1.9 eV a molecule (47% to 57% of the mean size). Their spread doesn't show this error, and how it's shared among the steps is unknown.", "A random 162 steps were searched again on PET-MAD alone, about three times as hard and from another seed. In rev-vdW-DF2 its top was over 0.1 eV lower (about 14% of a typical barrier) in 24, and that much higher in 11. Only 10 of the lower ones were converged saddles that lead to the products, and those were at most 0.5 eV lower.", "As a test of the program alone, VASP made r²SCAN+rVV10 single points on the same structures for 1099 steps of smaller fragments without spin. Its barriers differed from our DFT code's by a mean 0.004 eV (0.6% of their mean size), and by at most 0.03."], "outcome": "The top is a saddle that was converged on DFT's forces, with a negative curvature along its mode. DFT relaxations from its two sides gave the structures before and after it. Those could stop at 0.05 eV/Å, so either may be a shelf and no true minimum.", "top_above_the_reactants_eV": {"rev-vdW-DF2": 0.33, "r²SCAN+rVV10": 0.32, "optB88-vdW": 0.43, "RPBE": 0.32, "range": "0.11 eV, 31% of their mean size (0.11 eV without RPBE)"}, "reaction_energy_eV": {"rev-vdW-DF2": -2.15, "r²SCAN+rVV10": -2.28, "optB88-vdW": -1.93, "RPBE": -2.61, "range": "0.68 eV, 30% of their mean size (0.35 eV without RPBE)", "signs": "agree"}, "rates": {"about": "By transition-state theory, at kT/h over the highest in free energy of the top and the two sides, with no tunnelling, diffusion or count of equivalent paths. Where two fragments meet, a constant is per site, and is to be multiplied by both coverages. The adsorbate's atoms vibrate harmonically on a rigid slab, with imaginary modes and those under 50 cm⁻¹ raised to that, which understates the entropy of what is loosely bound.", "°C": [200, 300, 400], "forward": {"rev-vdW-DF2_zero_point_change_to_the_top_eV": -0.09, "rev-vdW-DF2_prefactor_over_the_top_at_300_°C_per_s": "4.7e+12", "log10_rate_constant_per_s": {"rev-vdW-DF2": [10.1, 10.6, 10.9], "r²SCAN+rVV10": [10.2, 10.7, 11.0], "optB88-vdW": [9.0, 9.7, 10.2], "RPBE": [10.1, 10.6, 11.0], "range": [1.2, 1.0, 0.8], "range_without_RPBE": [1.2, 1.0, 0.8]}}, "backward": {"rev-vdW-DF2_zero_point_change_to_the_top_eV": -0.06, "rev-vdW-DF2_prefactor_over_the_top_at_300_°C_per_s": "8.8e+11", "log10_rate_constant_per_s": {"rev-vdW-DF2": [-13.9, -9.3, -6.2], "r²SCAN+rVV10": [-15.2, -10.4, -7.1], "optB88-vdW": [-12.6, -8.3, -5.3], "RPBE": [-18.7, -13.4, -9.6], "range": [6.1, 5.1, 4.3], "range_without_RPBE": [2.6, 2.1, 1.8]}}}, "in_rev-vdW-DF2": {"apart": {"Ir(CH3C(O)CC(CH3)O)(acac)2*": "Ir to 1 Ir; C to 1 Ir (×4); O to 1 Ir (×2); C to 2 Ir", "Ir(acac)2*": "Ir to 5 Ir; C to 1 Ir (×4); O to 1 Ir (×2)", "CH3C(O)CC(CH3)O*": "O to 1 Ir (×2); C to 1 Ir"}, "along_the_path": {"before": {"eV_against_the_top_on_the_structures_mesh": -0.09, "parting_Ir1–O42_Å": 2.28, "bonded": "Ir to 3 Ir; C to 1 Ir (×4); O to 1 Ir (×3); C to 2 Ir (×2)"}, "top": {"eV_against_the_top_on_the_structures_mesh": 0.0, "parting_Ir1–O42_Å": 3.1, "bonded": "Ir to 3 Ir; C to 1 Ir (×4); O to 1 Ir (×3); C to 2 Ir (×2)"}, "after": {"eV_against_the_top_on_the_structures_mesh": -0.01, "parting_Ir1–O42_Å": 3.57, "bonded": "Ir to 3 Ir; C to 1 Ir (×4); O to 1 Ir (×3); C to 2 Ir (×2)"}}, "at_the_top": {"bonds_to_the_slab_Å": {"Ir1–Ir(s)": [2.51, 2.83, 3.03], "C6–Ir(s)": [2.15], "O7–Ir(s)": [2.15], "C8–Ir(s)": [2.25, 2.38], "C10–Ir(s)": [2.17], "C20–Ir(s)": [2.21], "O21–Ir(s)": [2.01], "C22–Ir(s)": [2.16], "O35–Ir(s)": [2.11], "C36–Ir(s)": [2.1, 2.13]}, "own_bonds_Å": {"C2–C6": 1.51, "Ir1–O7": 2.06, "C6–O7": 1.42, "C6–C8": 1.47, "C8–C10": 1.5, "C10–C11": 1.51, "Ir1–O15": 2.01, "C10–O15": 1.34, "C16–C20": 1.51, "C20–O21": 1.36, "C20–C22": 1.46, "C22–C24": 1.45, "C24–C25": 1.5, "Ir1–O29": 2.02, "C24–O29": 1.27, "C30–C34": 1.5, "C34–O35": 1.28, "C34–C36": 1.45, "C36–C37": 1.51, "C37–C38": 1.5, "C37–O42": 1.23}, "bader_charge_e": -1.1, "bader_charges_e": {"Ir1": 0.83, "C2": 0.04, "C6": 0.38, "O7": -0.94, "C8": -0.18, "C10": 0.55, "C11": 0.04, "O15": -0.96, "C16": 0.04, "C20": 0.52, "O21": -0.98, "C22": -0.13, "C24": 0.79, "C25": 0.01, "O29": -1.07, "C30": 0.01, "C34": 0.77, "O35": -1.04, "C36": -0.31, "C37": 0.95, "C38": -0.02, "O42": -1.12}, "work_function_eV": {"clean": 5.53, "with_it": 4.51}, "d_band_centre_of_the_bonded_atoms_when_clean_eV": -2.05, "largest_move_of_a_slab_atom_Å": 0.17, "wavenumbers_cm-1": "50i 43 48 58 80 90 99 102 107 117 121 129 144 150 163 167 170 172 187 190 199 209 217 222 225 227 234 256 265 272 286 287 299 331 336 356 381 392 399 430 451 472 476 525 528 544 564 568 578 591 609 619 623 644 749 752 790 821 857 858 877 917 927 953 969 973 975 987 990 995 998 1005 1006 1007 1050 1126 1129 1147 1164 1204 1226 1251 1257 1316 1320 1329 1337 1342 1345 1346 1366 1379 1380 1383 1403 1405 1409 1410 1415 1418 1421 1423 1424 1440 1465 1612 2905 2913 2918 2920 2923 2945 2977 2985 2988 2992 2993 2996 2998 3001 3024 3027 3028 3040 3055 3055", "structure_Å": "Ir1 0.00 0.00 1.39; C2 2.25 -3.17 2.90; H3 3.28 -3.45 3.16; H4 1.71 -4.07 2.57; H5 1.75 -2.77 3.81; C6 2.24 -2.12 1.82; O7 0.90 -1.85 1.41; C8 3.16 -0.98 1.91; H9 4.15 -1.21 2.32; C10 2.71 0.41 2.25; C11 3.70 1.27 3.00; H12 4.72 1.12 2.63; H13 3.66 1.03 4.08; H14 3.43 2.33 2.88; O15 1.44 0.63 2.64; C16 -5.66 1.74 2.83; H17 -5.64 2.07 3.88; H18 -6.61 2.06 2.38; H19 -5.60 0.64 2.80; C20 -4.50 2.37 2.10; O21 -4.58 3.73 2.01; C22 -3.21 1.70 2.05; H23 -3.17 0.66 2.43; C24 -1.92 2.36 2.14; C25 -1.77 3.79 2.53; H26 -0.74 3.98 2.84; H27 -2.49 4.08 3.31; H28 -1.99 4.43 1.65; O29 -0.81 1.75 2.00; C30 -5.12 -2.70 3.66; H31 -4.79 -1.75 4.10; H32 -6.20 -2.85 3.84; H33 -4.56 -3.51 4.15; C34 -4.84 -2.71 2.18; O35 -5.85 -2.92 1.42; C36 -3.50 -2.51 1.67; C37 -2.41 -2.29 2.69; C38 -1.52 -3.45 3.02; H39 -0.85 -3.64 2.16; H40 -0.91 -3.23 3.91; H41 -2.11 -4.37 3.16; O42 -2.22 -1.18 3.20; Ir(s) -1.34 -0.60 -1.26; Ir(s) 0.57 1.22 -0.72; Ir(s) 1.08 -1.55 -0.71; Ir(s) 3.45 -2.46 0.08; Ir(s) 3.00 0.36 0.11; Ir(s) -4.08 1.58 0.08; Ir(s) -4.69 4.28 0.08; Ir(s) -5.48 -2.85 -0.65; Ir(s) -3.05 -3.77 0.05; Ir(s) -3.58 -1.11 0.07"}}, "notes": ["Whatever has over nine atoms other than H is in a wider cell than the rest. Each energy is taken against its own cell's clean slab."], "run_times": ["a search for a fragment's poses with the learned potential PET-MAD (162 atoms): 2,984 s on 16 vCPUs (Intel Xeon).", "a search for a step's saddles with the learned potential PET-MAD (162 atoms): 3,769 s on 16 vCPUs (Intel Xeon).", "rev-vdW-DF2 search for a saddle and its ends in our DFT code, with the learned potential PET-MAD choosing the steps, 2 runs (162 atoms): 4,297 to 6,634 s each on 16 vCPUs (Intel Xeon).", "rev-vdW-DF2 relaxation of a slab in our DFT code (120 atoms): 117 s on 16 vCPUs (AMD EPYC).", "rev-vdW-DF2 single point on a slab in our DFT code, with a search for lower electronic states, 3 runs (120 to 162 atoms): 104 to 1,790 s each on 16 vCPUs (AMD EPYC, Intel Xeon).", "r²SCAN+rVV10 single point on a slab in our DFT code, with a search for lower electronic states, 2 runs (120 to 162 atoms): 311 to 454 s each on 16 vCPUs (AMD EPYC).", "optB88-vdW single point on a slab in our DFT code, with a search for lower electronic states, 2 runs (120 to 162 atoms): 120 to 134 s each on 16 vCPUs (AMD EPYC).", "RPBE single point on a slab in our DFT code, with a search for lower electronic states, 2 runs (120 to 162 atoms): 76 to 177 s each on 16 vCPUs (AMD EPYC, Intel Xeon).", "searches for saddles and their ends with a learned potential, and not DFT (162 atoms): 31 s on one shared H100.", "rev-vdW-DF2 force constants of an adsorbate by finite differences in our DFT code, 7 runs (162 atoms): 1,955 to 4,245 s each on 16 vCPUs (AMD EPYC, Intel Xeon)."]}